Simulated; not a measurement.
{"formula": "Ce7Ni3", "space_group": "P6_3mc", "property": "the elastic constants, and the bulk, shear and Young's moduli", "method": {"name": "small strains, starting from the crystal as relaxed in rev-vdW-DF2", "program": "VASP 6.6.1", "run_in": "rev-vdW-DF2", "as_run": ["VASP strained the relaxed crystal, in rev-vdW-DF2."], "in_general": "The cell is strained slightly along each independent direction, its atoms are relaxed, and the elastic constants are read from the stresses, in the ground state's own method and magnetic order. The moduli are Hill's means for a dense polycrystal at 0 K. They say how a perfect crystal gives at first, and nothing of when it yields or breaks. Our DFT code, VASP or ABINIT gives the forces and stresses, and our own scripts fit the constants to them. Outside our DFT code they also relax the atoms, and they correct VASP's stress for its cutoff."}, "notes": ["VASP strained the relaxed crystal, in rev-vdW-DF2."], "values": {"bulk_modulus_in_GPa": null, "shear_modulus_in_GPa": null, "Young's_modulus_in_GPa": null}, "structure": {"cell": {"a": 9.437, "c": 5.93}, "sites": [["Ce", "2b", "1/3", "2/3", 0], ["Ce", "6c", 0.1296, 0.8704, 0.1749], ["Ce", "6c", 0.4588, 0.5412, 0.4481], ["Ni", "6c", 0.1873, 0.8127, 0.7214]], "relaxed_in": "rev-vdW-DF2", "starting_structure": "a measured one from the Crystallography Open Database"}, "notes_on_the_results": {"notes": ["Stiffness: no result. A strained cell's calculation didn't finish."]}, "run_times": {"this_calculation": ["The learned potential PET-OMat, finite-difference Hessian to precondition DFT's relaxation, 3 runs (20 atoms): 10 to 11 s each on 4 vCPUs (AMD EPYC), summing to 31 s.", "VASP, rev-vdW-DF2 relaxation in a fixed cell for the elastic constants, 2 runs (20 atoms, 360 k-points): 64 min (3 steps) and 88 min (5 steps) on 32 vCPUs (AMD EPYC).", "VASP, rev-vdW-DF2 relaxation in a fixed cell for the elastic constants, unfinished (20 atoms, 360 k-points): 10 h on 32 vCPUs (Intel Xeon).", "Together these used 401 vCPU-hours."]}}